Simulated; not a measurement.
{"property": "core-level binding energies and their shifts (XPS)", "surface": "Si₀.₅Ge₀.₅(100)-(2×1), with one Cl on each dimer atom", "species": "XeF2 (xenon difluoride), after a reaction on the surface. It is split into Xe (with no bond to the surface), F (bonded to the surface's Ge and Si) and F (bonded to the surface's Si). Within the adsorbate 2 Xe–F bonds opened. Within the slab 1 Ge–Si bond opened.", "structure_from": "r²SCAN+rVV10 in our DFT code relaxed it, after a search with a learned potential. That search was for the whole adsorbate and met this product on the way, so other products may lie lower, and the barrier to it wasn't calculated. In that functional it lies at -5.23 eV from the clean slab and the free adsorbate.", "series": ["Core levels of the products of the adsorption of fluorinating gases on Si₀.₅Ge₀.₅(100)-(2×1), with one Cl on each dimer atom, changing the gas", "Core levels of the products of the adsorption of XeF2 on the Cl-ended (100) faces of Si and Ge, changing the share of Ge", "Core levels of the products of the adsorption of XeF2 on Si₀.₅Ge₀.₅(100), changing how the surface is ended"], "slab": "The slab was cut from the bulk crystal, with 7 atomic layers and an H-capped back. The lowest 2 layers and their H are held. Here its cell has 28 Si, 28 Ge, 16 H, 8 Cl, Xe and 2 F in all, on 1.22 nm², which makes 0.82 of the added species per nm². The alloy is one random arrangement, with each layer half Ge and every dimer Si–Ge, whereas Ge gathers at a real face.", "definition": "A binding energy is the energy that takes one electron out of that atom's core shell, with the other electrons relaxed and the nuclei held, as in the main line of an X-ray photoelectron spectrum (XPS). It counts from the clean face's vacuum level, with the substrate's own lines held where they are on the clean face, as spectra are aligned in practice. A measured spectrum counts from the sample's Fermi level, and so lies several eV lower, so it's the distances between the lines here, the substrate's included, that compare with one. A shift is this line less the other, so that a positive one is a higher binding energy. Its initial-state part is the change in the depth of the shell's Kohn–Sham level without a hole, and its final-state part is the rest, which is negative where the hole is better screened. Satellites, multiplets and vibrations are left out.", "method": "Plane-wave PAW DFT in VASP 6.6.1, in r²SCAN, HSE06 and PBEsol, all on that one structure, with a cutoff of 450 eV, real-space projectors, Gaussian smearing of 0.05 eV, a shifted 2×2 mesh, and the Coulomb kernel cut off across the vacuum. The PAW files are Si_GW, Ge_d, H, Cl_GW, Xe_GW and F. Each energy is the difference of two self-consistent total energies, with and without the hole (ΔSCF). The hole is spherical and has no spin, and the rest of the core is frozen. The runs have no spin. The electron leaves the slab. Our own classical correction turns the thin slab, with a hole in every cell, into a thick solid with one hole. It treats the hole as a charge in a layered dielectric (after Komsa and Pasquarello, Phys. Rev. Lett. 110, 095505, 2013), whose permittivity is the slab's own answer to a field in r²SCAN. With a hole the bands' fillings are held, with few or no empty bands, so VASP's warnings of too few bands and of their order are expected. The energy is minimised until a step gains under 3 meV, or for at most 16 steps (twice, if those still gain over 30), in PBEsol from the ground state's orbitals, and then in each other functional from the last one's. That aims at the state which grows out of the ground state, though where the hole pulls an empty level down, electrons can drift into it. Ge's 3d shell is in the valence, so a hole in its 3p shell stands in for one in 3d. HSE06 took one point of that mesh, plus r²SCAN's change from there to the whole mesh. Charges are Bader's, from critic2, and count the hole's own. They're only a rough guide to a shift, since a hole makes its atom's basin swell, and the border between two atoms of one element moves easily. So a species' gain of Bader electrons overstates what the hole draws from the slab, most of all where its atom is bonded to the surface. A bond here is a distance within about 0.4 Å of the sum of two covalent radii.", "scale": "The calculation gives only differences, so each functional is made to match one measured line of each element, which no shift depends on: F 1s at 694.31 eV in HF gas (as given by Beach, 1985); Xe 3d5/2 at 676.7 eV in Xe gas (as given by Schippers et al., 2014); Si 2p3/2 at 107.1 eV in SiH4 gas (our estimate from the 107.3 eV that Ozaki et al., 2016 give for Si 2p, which we take for the doublet's centre); Ge 3d5/2 at 36.85 eV in GeH4 gas (our estimate from the unresolved doublet's 36.9 eV in Perry and Jolly, 1973, on a later calibration).", "known_errors": "Our lab check was on bare and ended faces of Si, Ge, diamond and SiC, small organic molecules on Si and Ge, and bare III–V faces. r²SCAN missed 31 measured shifts between two lines of one element in one sample by 0.12 eV on average, or 25% of their mean size (HSE06 by 0.12 eV and PBEsol by 0.14 eV), and by 0.6 at most, and had the right sign in 24 of the 25 of 0.2 eV or more. It missed 6 distances between lines of unlike elements by 0.17 eV on average, or 0.06% (HSE06 by 0.16 eV and PBEsol by 0.24 eV), and by 0.3 at most. In a change of those from one species or surface to another it missed by 0.23 eV, or 25% of the changes' mean size. That met our own marks. It had no case like this one, with such a species on this sort of substrate, so these values' errors may be larger. On the molecules by which we chose the PAW files, r²SCAN's shifts differed on average from those of all-electron PySCF, whose whole core relaxes, by 0.03 eV for F (3%; 8 molecules; 0.01 eV in the final-state part alone), 0.04 eV for Xe (1%; 2 molecules; 0.05 eV in the final-state part alone), 0.18 eV for Si (7%; 6 molecules; 0.11 eV in the final-state part alone) and 0.04 eV for Ge (1%; 5 molecules; 0.10 eV in the final-state part alone). In tests on a few insulators and semiconductors, a line moved by 0.03 eV on average and 0.16 at most with the holes twice as far apart, at the same coverage (21 holes, in PBEsol); by 0.03 eV on average and 0.10 at most with a thicker slab (9 holes, in PBEsol); by 0.01 eV on average and 0.08 at most with a finer k-mesh (15 holes, in PBEsol); by 0.03 eV on average and 0.13 at most with a cutoff of 600 eV and exact projectors (9 holes, in r²SCAN). Between our thin slabs of one compound, the distance of the substrate's own lines from each other varies by up to about 0.4 eV (0.7 in SrTiO₃). No shift of a surface species from a free molecule was checked against measurements, and such a one also has the error of the face's vacuum level. The lines are for this coverage, and include the field of the species in the other cells. In three PBEsol tests outside metals, a quarter of the coverage moved a line by 0.14 to 0.37 eV, or 14 to 27% of the species' change to the vacuum level. A line also depends on its structure: bonds 0.02 Å shorter moved one molecule's Hf 4f by 0.22 eV.", "substrate": {"about": "Its own lines are of a hole on one atom near the clean slab's middle, which is only 6 Å under its outermost atoms, moved by their initial-state shifts to the mean of that element's atoms there.", "binding_energy_eV": {"Si 2p3/2": {"r²SCAN": 105.31, "HSE06": 105.43, "PBEsol": 105.36}, "Ge 3d5/2": {"r²SCAN": 34.98, "HSE06": 35.11, "PBEsol": 34.96}}, "standard_deviation_of_those_atoms'_levels_in_r²SCAN_eV": {"Si": 0.14, "Ge": 0.1}, "electronic_permittivity_in_the_slab's_middle_in_r²SCAN": 12.6, "change_of_the_vacuum_level_from_the_clean_face's_in_r²SCAN_eV": 0.02}, "lines": [{"line": "F 1s", "atom": "F1", "which_is": "F, bonded to Si and Ge of the surface", "atoms_like_it_with_itself": 1, "bond_lengths_ang": {"surface Si": [1.77], "surface Ge": [2.02]}, "height_over_the_clean_face's_outermost_heavy_atom_ang": -1.5, "binding_energy_eV": {"r²SCAN": 691.91, "HSE06": 691.85, "PBEsol": 691.73}, "shifts": [{"from": "free XeF2's F bonded to Xe", "eV": {"r²SCAN": 0.57, "HSE06": 0.63, "PBEsol": 0.27}, "initial-state_part_in_r²SCAN_eV": 2.53, "final-state_part_in_r²SCAN_eV": -1.96}], "in_r²SCAN": {"bader_charge_without_and_with_the_hole_e": [-0.85, -0.11], "species'_gain_of_bader_electrons_with_the_hole": 0.24, "correction_for_the_hole's_images_already_included_eV": 2.49}}, {"line": "Xe 3d5/2", "atom": "Xe2", "which_is": "Xe (which has no bond to the surface)", "atoms_like_it_with_itself": 1, "height_over_the_clean_face's_outermost_heavy_atom_ang": 2.7, "binding_energy_eV": {"r²SCAN": 675.38, "HSE06": 675.37, "PBEsol": 675.33}, "shifts": [{"from": "free XeF2's Xe bonded to 2 F", "eV": {"r²SCAN": -4.24, "HSE06": -4.46, "PBEsol": -4.15}, "initial-state_part_in_r²SCAN_eV": -3.23, "final-state_part_in_r²SCAN_eV": -1.01}], "in_r²SCAN": {"bader_charge_without_and_with_the_hole_e": [0.01, 0.98], "species'_gain_of_bader_electrons_with_the_hole": 0.05, "correction_for_the_hole's_images_already_included_eV": 3.42}}, {"line": "F 1s", "atom": "F3", "which_is": "F, bonded to Si of the surface", "atoms_like_it_with_itself": 1, "bond_lengths_ang": {"surface Si": [1.65]}, "height_over_the_clean_face's_outermost_heavy_atom_ang": -0.8, "binding_energy_eV": {"r²SCAN": 690.75, "HSE06": 690.66, "PBEsol": 690.64}, "shifts": [{"from": "free XeF2's F bonded to Xe", "eV": {"r²SCAN": -0.59, "HSE06": -0.56, "PBEsol": -0.82}, "initial-state_part_in_r²SCAN_eV": 0.75, "final-state_part_in_r²SCAN_eV": -1.34}], "in_r²SCAN": {"bader_charge_without_and_with_the_hole_e": [-0.86, -0.07], "species'_gain_of_bader_electrons_with_the_hole": 0.2, "correction_for_the_hole's_images_already_included_eV": 2.6}}, {"line": "Si 2p3/2", "atom": "Si4", "which_is": "surface Si bonded to Cl, Si and Ge, and to 2 F of the species", "atoms_like_it_with_itself": 1, "bond_lengths_ang": {"Cl": [2.04], "Si": [2.38], "Ge": [2.56], "species F": [1.65, 1.77]}, "height_over_the_clean_face's_outermost_heavy_atom_ang": -1.7, "binding_energy_eV": {"r²SCAN": 107.68, "HSE06": 107.81, "PBEsol": 107.47}, "shifts": [{"from": "the substrate's own line", "eV": {"r²SCAN": 2.37, "HSE06": 2.37, "PBEsol": 2.11}, "initial-state_part_in_r²SCAN_eV": 1.64, "final-state_part_in_r²SCAN_eV": 0.73}], "in_r²SCAN": {"bader_charge_without_and_with_the_hole_e": [2.08, 1.36], "correction_for_the_hole's_images_already_included_eV": 2.48}}, {"line": "Ge 3d5/2", "atom": "Ge5", "which_is": "surface Ge bonded to Cl and 2 Ge, and to F of the species", "atoms_like_it_with_itself": 1, "bond_lengths_ang": {"Cl": [2.12], "Ge": [2.42, 2.46], "species F": [2.02]}, "height_over_the_clean_face's_outermost_heavy_atom_ang": -2.1, "binding_energy_eV": {"r²SCAN": 36.7, "HSE06": 36.93, "PBEsol": 36.51}, "shifts": [{"from": "the substrate's own line", "eV": {"r²SCAN": 1.72, "HSE06": 1.82, "PBEsol": 1.55}, "initial-state_part_in_r²SCAN_eV": 1.43, "final-state_part_in_r²SCAN_eV": 0.29}], "in_r²SCAN": {"bader_charge_without_and_with_the_hole_e": [0.88, 0.77], "correction_for_the_hole's_images_already_included_eV": 2.44}}], "agreement_of_the_functionals": {"shifts_whose_sign_they_agree_on": 5, "shifts_whose_sign_they_disagree_on": 0, "their_mean_span": "0.30 eV, or 16% of the shifts' mean size"}, "clean_face's_top_atoms'_binding_energies_in_r²SCAN_eV": ["Si bonded to Cl and 3 Ge, 2.0 Å deep: 106.12", "Ge bonded to Cl, 2 Ge and Si, 2.0 Å deep: 35.53", "Si bonded to Cl, Si and 2 Ge, 2.1 Å deep: 106.08", "Ge bonded to Cl, 2 Si and Ge, 2.1 Å deep: 35.53", "Ge bonded to Cl and 3 Si, 2.1 Å deep: 35.52", "Si bonded to Cl, 2 Si and Ge, 2.1 Å deep: 106.07"], "structure": {"about": "In Å, with z along the outward normal. The atoms with lines are numbered, and the rest of the species and the slab's nearest atoms follow.", "cell_ang": [[11.067, 0.0, 0.0], [0.0, 11.067, 0.0], [0.0, 0.0, 24.0]], "atoms": ["F1 0.00 0.00 0.00", "Xe2 1.32 1.69 4.19", "F3 0.99 1.92 0.70", "Si4 -0.40 1.72 -0.15", "Ge5 1.72 -0.92 -0.52", "Cl -1.73 2.35 1.26", "Cl 2.28 -1.33 1.48", "Si 0.47 3.23 -1.78", "Ge 0.33 -2.43 -1.81", "Ge 3.21 0.60 -1.76", "Ge -2.15 0.57 -1.62", "Ge 2.33 4.19 -0.58", "Cl 1.77 4.88 1.39", "Si 4.05 2.43 -0.44", "Ge -0.93 -0.84 -3.21", "Ge -3.17 -1.40 -0.57", "Cl 4.49 1.92 1.48"]}, "run_times": ["the ground state of a slab in VASP, in PBEsol and then r²SCAN, with its answer to a field (83 atoms): 1,480 s on 16 vCPUs (AMD EPYC).", "the ground state of a slab in VASP, in PBEsol and then r²SCAN and then HSE06 (83 atoms): 1,612 s on 16 vCPUs (Intel Xeon).", "a core hole of a slab in VASP, in PBEsol and then r²SCAN, 5 runs (83 atoms): 478 to 561 s each on 16 vCPUs (AMD EPYC, Intel Xeon).", "a core hole of a slab in VASP, in PBEsol and then r²SCAN and then HSE06, 5 runs (83 atoms): 947 to 1,266 s each on 16 vCPUs (AMD EPYC, Intel Xeon)."]}